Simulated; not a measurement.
{"formula": "InGaAs2", "space_group": "P-4m2", "property": "point defect", "of": {"defect": "Mg on Ga's site"}, "method": {"name": "r²SCAN+rVV10 supercell at one k-point, searched from several starting structures in PBEsol, corrected for its size, and set against HSE06's band edges", "program": "VASP 6.6.1, with our DFT code for the band edges and the permittivity, and pydefect 0.10.1 for the correction", "known_error": "Twenty-four acceptors' levels were 0.26 eV from measured ones on average, and mostly too deep; formation energies were 0.5 eV off for Schottky and Frenkel pairs, nearly all in halides, and a like calculation of neutral oxygen vacancies was 0.8 eV off."}, "notes": ["Only the nearest neighbours are listed, so longer bonds may be left out."], "caution": "The crystal's structure or ground state is in some doubt; see the notes after the results.", "structure": {"cell": {"a": 4.136, "c": 5.898}, "sites": [["In", "1a", 0, 0, 0], ["Ga", "1c", 0.5, 0.5, 0.5], ["As", "2g", 0, 0.5, 0.2702]], "relaxed_in": "r²SCAN+rVV10", "starting_structure": "a calculated one from the Materials Project"}, "values": {"host_band_gap_eV": 0.7, "stable_charges": [0, -1], "transition_levels": [{"charges": "0/-1", "above_valence_band_eV": 0.02, "below_conduction_band_eV": 0.68, "kind": "shallow acceptor"}], "formation_energy_with_fermi_level_at_valence_band_top_eV": {"0": 0.66, "-1": 0.68}, "formation_energy_with_fermi_level_in_mid_gap_eV": 0.33, "growth_for_these_energies": {"favours_the_defect": "most", "chemical_potentials_from_elements_at_0_K_eV": {"Mg": -1.26, "Ga": -0.82}, "in_equilibrium_with": ["the phases into which the crystal would decompose, in its place", "solid InAs from the Materials Project", "solid Mg₃As₂ from the Materials Project", "solid MgAs₄ from the Materials Project"]}}, "ground_state": {"method": "r²SCAN+rVV10", "program": "our DFT code", "energy_above_hull_meV_per_atom": 23, "magnetic_order": "none"}, "notes_on_the_results": {"notes": ["Charges from +1 to −1 were calculated, in a supercell of 48 atoms whose images lie 11.0 Å apart. There, at one mean-value k-point, away from Γ, VASP relaxed six defect structures with PBEsol, and then, with r²SCAN+rVV10, the best at each charge that the defect held. A relaxation stops, often at its first step in the second functional, once it is predicted to gain under 4 meV more in the first or 8 meV in the second, and that gain is counted. One that runs out of steps may have up to 50 meV left. The size correction (after Kumagai and Oba) uses a static permittivity of 14.7 to 15.3 by axis. Across a direct gap of only 0.37 eV that permittivity may be too large, and so the correction too small.", "Aligned by the mean electrostatic potential, HSE06's valence-band top lies 0.15 eV below r²SCAN+rVV10's, and its conduction-band bottom 0.21 eV above r²SCAN+rVV10's, whose gap is 0.34 eV with the supercell's settings. Unless it is said below, a deep level stays put while those edges move, so its depth changes by that edge's shift.", "The level (0/−1) is shallow: no deeper state of its hole was found by a search that began in PBEsol, and a hydrogen-like model with a calculated band mass of 0.38 free-electron masses binds it by roughly 0.023 eV.", "At a charge of −1, it has 4 As at 2.56 Å, where Ga had 4 As at 2.47 Å.", "These energies put the crystal 23 meV per atom above its competing phases of other formulas, which is within the functional's error, so it is taken as level with them, which narrows the chemical potentials' range or fixes them.", "With the Fermi level less than 0.02 eV below the conduction-band bottom its energy is below zero, so it would form until it had pushed the Fermi level back.", "The remaining notes are on the crystal's structure and ground state.", "Another structure of this formula, one from Alexandria in space group I-42d, lies 15 meV per atom below the crystal.", "In r²SCAN+rVV10, a gap as narrow as this crystal's is often half the real one, or less."]}, "run_times": {"this_property": ["Our DFT code, r²SCAN single point, 2 runs (4 atoms): 5 s (96 k-points) and 10 s (392 k-points) on 4 vCPUs (AMD EPYC).", "Our DFT code, r²SCAN single point with band energies, 4 runs (4 atoms): from 6 s (216 k-points, bands at 3 k-points) to 14 s (216 k-points, bands at 138 k-points) on 4 vCPUs (AMD EPYC), summing to 34 s.", "Our DFT code, HSE06 single point with band energies (4 atoms, 245 k-points, bands at 1 k-point): 33 s on 16 vCPUs (AMD EPYC).", "Our DFT code, r²SCAN DFPT Γ-point phonons, permittivity and Born charges with their ground state (4 atoms, 392 k-points, further k-points of its own for the field's response): 38 s on 16 vCPUs (AMD EPYC).", "pydefect, finite-size charge corrections, 5 runs: 3 s each on 4 vCPUs (AMD EPYC), summing to 15 s.", "Its runs, timed or not, include those on the perfect crystal, and any on an element, but not those behind its hull of competing phases."]}}